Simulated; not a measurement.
{"formula": "TeI4", "space_group": "I4_1/amd", "property": "relaxed structure and ground state", "method": {"name": "PBE", "program": "dft", "in_general": "The crystal is relaxed with density functional theory in a plane-wave PAW code, using PBE, a GGA functional, with spin. DFT starts from a learned potential's guess (PET-MAD or PET-OMat) where that lies near the starting structure, and from the starting structure too where the guess goes far. A few collinear magnetic orders are tried wherever a moment survives, and the relaxation keeps the starting symmetry unless such an order lowers it. All this is at 0 K, for perfectly ordered crystals, without zero-point energy, spin–orbit coupling, a Hubbard U or long-range dispersion forces.", "caveats": ["Spin–orbit coupling, which is left out, may narrow this gap. In our tests on 207 iodides, pooled over methods from PBE and r²SCAN to hybrids and G₀W₀, it took 0.2 eV off the gap in the median, and up to 0.5."]}, "values": {"volume_Å3_per_atom": 51.29, "density_g_per_cm3": 4.11, "formation_energy_eV_per_atom": -0.117, "band_gap_eV": 1.81, "least_direct_gap_eV": 1.81, "magnetic_order": "none"}, "structure": {"origin_choice": 2, "cell": {"a": 18.296, "c": 12.258}, "sites": [["Te", "16h", 0, 0.1173, 0.232], ["I", "16h", 0, 0.1311, 0.4997], ["I", "16h", 0, 0.1297, 0.0047], ["I", "32i", 0.1138, 0.0151, 0.2441]], "relaxed_in": "PBE", "starting_structure": "a calculated one from the Materials Project", "before_relaxation": {"space_group": "I4_1/amd", "origin_choice": 2, "cell": {"a": 17.337, "c": 12.095}, "sites": [["Te", "16h", 0, 0.1116, 0.23], ["I", "16h", 0, 0.124, 0.5014], ["I", "16h", 0, 0.1259, 0.0015], ["I", "32i", 0.1201, 0.0045, 0.2399]]}}, "notes_on_the_results": {"notes": ["Relaxed TeI₄: space group I4_1/amd, 40 atoms in the primitive cell, 51.29 Å³ per atom, 4.11 g/cm³", "Neighbours: Te has 6 I (3 at 2.80, 2 at 3.27 and 1 at 3.29 Å). I1 has 3 Te (2 at 3.27 and 1 at 3.29 Å). I2 has 1 Te at 2.80 Å. I3 has 1 Te at 2.80 Å.", "The strongest bonds, judged by their lengths, form separate Te₄I₁₆ groups, and the shortest contact between those is I–I at 4.45 Å.", "Formation energy: −0.117 eV per atom, from trigonal Te (space group P3_121) and solid I₂ (space group Cmce).", "Magnetism: no moments survive from a start with parallel spins.", "Band gap (PBE): 1.81 eV, direct, at a point near k = (0, 0, 0.48). Spin–orbit coupling, which is left out, may narrow this gap. In our tests on 207 iodides, pooled over methods from PBE and r²SCAN to hybrids and G₀W₀, it took 0.2 eV off the gap in the median, and up to 0.5. Here k is in the reciprocal axes of the conventional cell."]}, "run_times": {"this_calculation": ["The learned potential PET-MAD, first guess at the structure, which DFT may not use (40 atoms): 12 s on 4 vCPUs (AMD EPYC).", "PBE single point (40 atoms, 2×2×2 k-mesh, spin-polarised): 61 s on 4 vCPUs (AMD EPYC).", "PBE relaxation, 2 runs (40 atoms): 30 s (3×3×3 k-mesh, 2 steps) and 52 s (2×2×2 k-mesh, 9 steps) on 16 vCPUs (AMD EPYC).", "PBE single point with band energies, 3 runs (40 atoms, 4 k-points): from 44 s (bands at 15 k-points) to 70 s (bands at 30 k-points) on 16 vCPUs, summing to 2.7 min.", "Together these used 70 vCPU-minutes."]}}